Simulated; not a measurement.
{"formula": "YPd5Al", "space_group": "P4/mmm", "property": "plasma frequency and Fermi velocity", "method": {"name": "r²SCAN", "program": "The DFT code and BoltzTraP2 26.3.1", "known_error": "In our tests on 28 metals, its plasma frequencies missed the measured ones by 13% in the median and were mostly too high, most of all in the magnets Fe and FeSn, at 1.7 and 2.6 times the measured."}, "notes": ["BoltzTraP2 interpolated the bands from 175 irreducible k-points. The sums over the Fermi surface are at 300 K, without spin–orbit coupling. The plasma frequency is Drude's, unscreened. All electrons are taken to have one mean free path λ, which isn't calculated. Correlations that make electrons heavier are left out."], "values": {"plasma_frequency_eV": 4.24, "rms_fermi_velocity_1e5_m_per_s": 6.47, "resistivity_times_mean_free_path_1e-16_ohm_m2": 18.5, "lowest_plasma_frequency_eV": 4.08, "highest_plasma_frequency_eV": 4.31, "resistivity_times_mean_free_path_along_best_axis_1e-16_ohm_m2": 18.4, "resistivity_times_mean_free_path_along_worst_axis_1e-16_ohm_m2": 18.5}, "structure": {"cell": {"a": 4.08, "c": 7.051}, "sites": [["Y", "1a", 0, 0, 0], ["Pd", "1c", 0.5, 0.5, 0], ["Pd", "4i", 0, 0.5, 0.2942], ["Al", "1d", 0.5, 0.5, 0.5]], "relaxed_in": "r²SCAN", "starting_structure": "a calculated one from the Alexandria database"}, "ground_state": {"method": "r²SCAN", "program": "dft", "energy_above_hull_meV_per_atom": 75, "magnetic_order": "none"}, "notes_on_the_results": {"notes": ["The plasma frequency is 4.31 eV in the ab plane and 4.08 along c, with a root mean square of 4.24. On their own k-mesh, these sums have 0.27 states per eV and atom at the Fermi level.", "The resistivity times λ is 18.5 × 10⁻¹⁶ Ω m² in the ab plane and 18.4 along c, with a harmonic mean of 18.5."]}, "run_times": {"this_property": ["r²SCAN single point with band energies, 2 runs (7 atoms, 384 k-points): 12 s (bands at 75 k-points) and 14 s (bands at 175 k-points) on 4 vCPUs (Intel Xeon).", "r²SCAN single point with band energies (7 atoms, 384 k-points, bands at 320 k-points): 8 s on 16 vCPUs (AMD EPYC).", "BoltzTraP2, band interpolation and Boltzmann transport, 2 runs (7 atoms, 5 bands): 7 s (175 irreducible k-points) and 8 s (75 irreducible k-points) on 4 vCPUs (AMD EPYC).", "Together these used 4.9 vCPU-minutes."]}}